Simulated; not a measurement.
{"formula": "CrSeBr", "space_group": "Pmmn", "property": "refractive index and optical absorption", "method": {"name": "r²SCAN+rVV10 by independent particles, moved to HSE06's gap, without excitons, local fields, phonons or spin–orbit coupling", "program": "dft", "known_error": "We have no test on magnets, and in our tests on 54 other crystals with direct gaps over 1.2 eV, it missed the refractive index measured below the gap by 3% on average."}, "notes": ["In a magnet one shift for all transitions is crude, and those within an ion's own shell, which colour many such crystals, are missing. Local fields would lower the index and the absorption most for light polarised perpendicular to its layers. In our tests on four layered semiconductors, that index less the one within the layers was 0.2 to 0.6 too high, so a large birefringence may be half the real one, and a small one many times too small or of the wrong sign.", "HSE06 can hold up moments and open a false gap in a compound that is really a metal, as many with one d electron or a mixed valence are.", "The onsets share the error of HSE06's gap. In our tests on 44 magnetic insulators of 3d metals, HSE06 missed the measured gap, mostly an edge of absorption, by 0.7 eV on average, and was usually too wide.", "Coordinates of k are in the reciprocal axes of the conventional cell.", "The remaining notes are on the crystal's structure and ground state.", "Without a U, the gap in r²SCAN+rVV10 of a compound with moments on an open d shell can be several times too narrow.", "r²SCAN+rVV10 can choose the wrong magnetic order, or give one to a crystal that really has none."], "caution": "Some of these results are doubtful; see the notes after them.", "values": {"refractive_index_at_long_wavelengths": 2.99, "electronic_permittivity": 9.2, "refractive_index_at_589_nm": 2.56, "refractive_index_at_589_nm_by_polarisation": {"along a": 3.1, "along b": 1.76, "along c": 2.82}, "birefringence_at_long_wavelengths": 1.165, "birefringence_at_589_nm": 1.341, "abbe_number": null, "onset_of_direct_absorption_at_1_per_μm_eV": 1.07, "onset_above_band_gap_eV": 0.01, "onset_of_direct_absorption_at_10_per_μm_eV": 1.32, "direct_absorption_at_589_nm_per_μm": 11, "efficiency_of_an_ideal_solar_cell_0.5_μm_thick_by_direct_absorption_percent": 31.6}, "structure": {"origin_choice": 2, "cell": {"a": 3.613, "b": 5.032, "c": 7.791}, "sites": [["Cr", "2a", 0.25, 0.25, 0.1367], ["Se", "2b", 0.25, 0.75, 0.0866], ["Br", "2b", 0.25, 0.75, 0.639]], "relaxed_in": "r²SCAN+rVV10", "starting_structure": "a calculated one, made by putting other elements into a structure from the Materials Project or the Crystallography Open Database and relaxing it with the learned potential PET-OMat"}, "ground_state": {"method": "r²SCAN+rVV10", "program": "dft", "energy_above_hull_meV_per_atom": 9, "magnetic_order": "ferromagnetic", "kind_of_order_is_decided_in_this_method": false}, "notes_on_the_results": {"notes": ["Every transition is moved up by 0.51 eV, which makes the least direct gap 1.07 eV, as in HSE06. That is also its band gap, to within 0.02 eV.", "The transition across r²SCAN+rVV10's least direct gap, at a point near k = (0, 0, 0.2), is allowed: its Kane energy 2|p|²/m is 1.16 eV, as a mean over polarisations (0.00 along a, 3.5 along b and 0.00 along c).", "Some polarisation reaches 1 per μm at 1.07 eV, and at 1.71 eV all of them do, a spread of 0.64 eV. By axis, it is first reached at 1.40 eV along a, 1.07 eV along b and 1.71 eV along c.", "Up to 8 eV, the mean ε₂, smoothed by 0.1 eV, has peaks of 6.7 at 1.6 eV and 8.1 at 4.0 eV.", "Light of 589 nm lies above the direct gap, so the index there is the real part of a complex one, which we haven't tested and which can change fast with the wavelength. The mean index rises by 0.2767 from 656 to 486 nm, for an Abbe number of 5.7, which doesn't count, since the crystal absorbs at or near those wavelengths.", "The mean indices, the absorption, its onsets and the efficiency are from n and k averaged over the three principal polarisations, whose permittivities are the eigenvalues of the complex tensor. The electronic permittivity is the mean of those eigenvalues in the static limit, and so needn't be the mean index squared. At 589 nm the three polarisations have indices of 1.76, 2.82 and 3.10, and coefficients 4πk/λ of 29, 1.6 and 2.9 per μm. Where the polarisations differ much, a real film or powder can be far from their mean, depending on its grains' size and orientation.", "Sunlight (AM1.5G) offers 45.3 mA/cm² above the band gap of 1.06 eV, of which a film 500 nm thick on a mirror, with no reflection at its front, absorbs 44.7. With only the radiative loss of a perfect absorber with that gap, a film's efficiency would be 31.6%.", "The remaining notes are on the crystal's structure and ground state.", "The crystal lies 9 meV per atom above another structure of this formula, one from our own calculations in space group P3m1.", "The magnetic order is undecided, since the lowest states are too close to rank with confidence.", "The gap depends on the order: in r²SCAN+rVV10 and on the same k-points, another state, with opposed spins and no net moment, has a gap that is 0.15 eV wider."]}, "run_times": {"this_property": ["HSE06 single point with band energies (6 atoms, 64 k-points, bands at 2 k-points, spin-polarised): 32 s on 16 vCPUs (AMD EPYC).", "r²SCAN+rVV10 single point with independent-particle optics (6 atoms, 280 k-points, 140-point k-mesh for the optics, 77 bands, k·p interpolation between the k-points, spin-polarised): 1.9 min on 4 vCPUs (Intel Xeon).", "r²SCAN+rVV10 single point with independent-particle optics (6 atoms, 280 k-points, 1 k-point for the optics, 20 empty bands, spin-polarised): 74 s on 4 vCPUs (Intel Xeon).", "Together these used 21 vCPU-minutes."]}}